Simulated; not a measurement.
{"material": "amorphous SiO₂/largely crystalline HfO₂ with an oxide layer of 50% Nb and 50% Tm, at 10.9×10¹⁴ cations/cm²", "family": "thinner and thicker dipole layers between amorphous silica and largely crystalline hafnia", "design": {"dopant": "Nb", "codopant": "Tm", "share": 50, "cations": 12}, "added_cations_1e14_per_cm2": {"Nb": 5.44, "Tm": 5.44}, "method": "Learned potentials made this structure. NEP89 quenched the two films, and PET-MAD relaxed them, and then, with every mass set to 25 u, melted the middle of the stack at 5000 K, held it at 3200 K for 4.5 ps, cooled it to 1400 K in 9 ps and then to 100 K, and relaxed it. r²SCAN in our DFT code at 500 eV (PAW, Γ point, dipole correction) then relaxed it for up to 12 steps, towards 0.12 eV/Å. Atoms tagged 0 stayed where the potentials put them, and those tagged 2 moved as one body. The undoped stacks' and crystalline oxides' values were calculated beforehand in our DFT code, with the same PAW files. A threshold shift is the vacuum step of a blank, which is the same stack with a layer of HfO₂, less this stack's. The learned potential is poor for open 4f shells, so it melted Lu in place of Tm, and only the DFT relaxation tells the two apart. There Tm is trivalent, with its 4f electrons held in the core, so their levels are left out of the gap. The blank's layer has as many cations as this one. What HSE06 adds to the blank is taken from a blank with eight. No cell was tested for whether bonds still join the silica to the hafnia.", "check_against_measurements": "At this dose the method failed its check. With La, Al and Y, mean shifts from the blank were 0.37 V off, where predicting no shift gives 0.29, though the three came out in the measured order. From the stack with no layer, which wasn't the check's zero, they were 0.20 V off. The measured values were interpolated or scaled from other doses, and the other elements and quantities are unchecked at this one. No measured shift was compared for Nb. No measured shift was compared for Tm.", "limits": "There is no silicon channel, gate metal or fixed charge, and the layer was put at the interface by hand. The potentials have no explicit long-range electrostatics. PET-MAD's energies favour large dipoles more than r²SCAN's do, so it probably exaggerates differences between layers. The slab's free faces can set its gap. The melt's height is fixed by an assumed volume for each oxide, which the added thickness mostly repeats.", "note": "This is one small glass. Its step scatters from glass to glass by 0.6 to 1.2 V, depending on the layer, so only the mean of many is a prediction. A state's shares are as our DFT code divides it among the atoms, and another division would give other shares.", "caution": "Some of these results are doubtful; see the notes after them.", "zero_of_the_shifts": "The blank only adds HfO₂ to HfO₂, which should shift nothing, yet its vacuum step lies 0.41 ± 0.05 V from that of the stack with no layer, for an unknown cause. So the zero of these shifts is unsure by about that much, and those from the blank were mostly more negative than the measured ones. This layer's mean shift is negative from the blank and positive from the stack with no layer, so the calculation doesn't show which way it moves a threshold.", "threshold_shift_of_all_cells_V": {"mean": -0.107, "standard_error": 0.078, "cells": 128, "mean_from_the_stack_with_no_layer": 0.303}, "r2SCAN": {"vacuum_step_hafnia_less_silica_eV": -1.118, "slab_gap_eV": 2.939, "highest_filled_state_shares": {"O": 0.94, "Si": 0.02, "Hf": 0.03, "Nb": 0.0, "Tm": 0.01}, "lowest_empty_state_shares": {"O": 0.31, "Si": 0.01, "Hf": 0.02, "Nb": 0.66, "Tm": 0.0}, "threshold_shift_V": 0.557, "largest_force_left_eV_per_angstrom": 0.221, "dopants": {"Nb": {"effective_coordination_number": 4.78, "oxygen_bond_angstrom": 1.932, "share_of_its_oxygens_on_Si": 0.19, "share_of_its_oxygens_on_Hf": 0.5}, "Tm": {"effective_coordination_number": 5.3, "oxygen_bond_angstrom": 2.194, "share_of_its_oxygens_on_Si": 0.71, "share_of_its_oxygens_on_Hf": 0.21}}, "Si_O_Si_bridges": 37, "oxygens_on_one_Si": 21, "O_O_bonds": 0}, "structure_from_the_learned_potentials": {"cell_angstrom": [10.5, 10.5, 31.0], "elements": "O O Si Si Si O O O Si O O Si O O Si O Si O Si Si O O O O O Si O Si O O O O Si O Si Si O O Si O O O O Si O O O O O O Si O O Si O O O O O O Si O Si O Si Si O O O Si Si O O O O O O O Hf O O Hf O Hf O Hf Hf O Hf O Hf Hf O O Hf O O O Hf O O O O O O Hf O O Hf O O Hf O O Hf O Hf O Hf O Hf Hf Hf O Hf O Hf O O O Hf O O O O O O O O O Hf O O Hf Nb Tm O Nb O O Nb Tm Tm Tm Nb O O O Nb O O O O O Tm O O O O O O O O O Nb O O O O Tm", "tags": "111000111001100110111010000111100000001000100111101011110011111010111000221111211121221112211211222122211221112111112111122122111212121122111112111111111111111111111111111111111111", "positions_angstrom": [[6.722, 8.578, 9.462], [1.038, 0.424, 10.372], [1.977, 7.869, 10.103], [5.177, 0.056, 6.85], [10.236, 8.836, 7.236], [8.065, 0.122, 8.549], [3.075, 7.159, 11.043], [5.196, 8.409, 12.016], [9.089, 4.297, 13.695], [1.141, 4.42, 7.629], [4.697, 5.555, 5.669], [0.187, 6.676, 14.558], [8.801, 4.837, 12.17], [2.021, 5.082, 5.265], [1.091, 3.98, 6.063], [0.759, 8.402, 11.026], [5.093, 2.883, 16.99], [6.965, 6.523, 6.813], [10.482, 9.647, 10.331], [4.942, 4.834, 9.517], [1.32, 6.688, 9.204], [5.476, 10.496, 8.413], [8.117, 6.513, 9.274], [4.266, 1.364, 6.451], [8.49, 2.088, 6.82], [3.159, 6.142, 5.795], [2.283, 10.496, 5.479], [6.689, 10.174, 9.414], [10.097, 7.966, 13.863], [3.557, 1.181, 10.217], [5.553, 6.402, 10.299], [9.384, 10.019, 6.44], [2.674, 8.983, 5.993], [4.204, 9.258, 6.57], [2.622, 1.268, 6.463], [8.585, 3.684, 6.476], [8.774, 4.814, 7.657], [2.877, 6.382, 7.382], [2.468, 0.345, 9.489], [6.706, 0.15, 6.244], [2.934, 7.616, 5.111], [1.292, 8.655, 6.824], [2.64, 9.185, 9.38], [8.154, 0.487, 6.971], [1.854, 2.555, 5.884], [9.372, 10.13, 11.374], [3.295, 4.882, 9.411], [9.599, 1.824, 18.938], [5.441, 3.757, 10.518], [9.471, 7.399, 7.043], [5.555, 9.955, 12.379], [7.084, 4.106, 5.886], [7.704, 7.558, 11.715], [10.083, 4.021, 11.5], [9.751, 2.613, 10.87], [8.789, 8.896, 18.886], [10.009, 3.853, 5.63], [5.543, 4.683, 8.033], [1.355, 5.879, 13.884], [9.37, 5.559, 14.721], [7.13, 7.265, 10.284], [6.088, 1.603, 16.481], [4.568, 6.983, 11.66], [2.164, 1.002, 8.023], [6.678, 8.369, 16.766], [2.068, 5.464, 8.446], [0.875, 4.79, 11.032], [6.272, 0.16, 10.956], [4.238, 0.239, 12.787], [8.352, 6.4, 7.675], [6.032, 5.204, 6.559], [10.206, 9.215, 8.816], [9.416, 3.336, 24.244], [1.91, 10.196, 23.626], [4.086, 0.135, 19.273], [6.329, 9.629, 17.718], [5.664, 2.141, 13.665], [7.04, 1.186, 19.469], [3.353, 8.596, 24.074], [0.101, 8.558, 21.907], [2.426, 3.314, 19.987], [8.781, 5.147, 20.677], [9.994, 8.68, 25.889], [5.833, 3.728, 22.754], [1.941, 1.601, 25.55], [3.122, 1.56, 23.888], [7.226, 1.491, 14.599], [5.088, 5.676, 22.98], [0.257, 3.336, 18.141], [4.17, 3.378, 24.04], [8.727, 1.417, 24.04], [7.738, 2.262, 17.876], [9.026, 6.491, 17.663], [6.851, 4.752, 24.785], [5.947, 10.416, 22.878], [8.089, 8.467, 16.022], [9.807, 7.03, 24.003], [7.253, 7.743, 25.815], [5.978, 6.616, 24.864], [0.006, 9.736, 16.282], [9.921, 10.171, 23.749], [1.545, 3.552, 23.751], [2.022, 8.648, 25.704], [7.271, 1.779, 22.61], [5.249, 8.333, 15.912], [0.667, 6.922, 25.464], [1.764, 6.812, 23.765], [4.901, 3.801, 20.955], [6.059, 7.412, 21.839], [2.479, 5.098, 21.924], [1.933, 5.027, 25.773], [3.94, 1.987, 20.302], [4.004, 3.228, 15.902], [5.816, 5.535, 15.278], [0.694, 0.06, 21.894], [1.945, 9.974, 20.512], [8.76, 5.24, 24.005], [0.874, 8.144, 18.27], [1.087, 3.474, 21.682], [3.584, 0.275, 16.208], [3.646, 5.22, 20.02], [3.064, 5.173, 24.065], [0.553, 3.384, 25.445], [7.607, 6.916, 20.629], [8.423, 8.539, 24.41], [9.936, 1.419, 25.732], [3.466, 8.728, 20.272], [10.241, 5.142, 22.31], [10.026, 6.832, 20.364], [7.42, 10.333, 24.408], [8.464, 1.76, 20.631], [9.957, 5.21, 25.785], [2.245, 1.716, 21.982], [5.437, 8.388, 23.627], [7.458, 6.882, 23.415], [2.924, 8.083, 22.157], [3.982, 6.763, 25.126], [4.348, 0.02, 24.312], [4.775, 6.807, 20.434], [7.609, 9.029, 22.12], [1.129, 6.806, 21.709], [4.806, 1.518, 22.201], [10.469, 4.058, 20.092], [0.728, 10.269, 25.338], [4.783, 6.414, 16.414], [3.491, 1.7, 14.453], [10.114, 1.941, 22.166], [10.452, 0.87, 15.554], [0.515, 7.057, 16.118], [10.425, 3.435, 13.213], [1.982, 6.752, 17.582], [2.452, 4.933, 12.472], [4.664, 2.193, 11.648], [0.098, 1.338, 12.328], [9.697, 8.148, 17.354], [3.866, 5.632, 18.036], [4.406, 5.816, 12.678], [8.006, 3.431, 14.498], [8.968, 8.479, 20.71], [9.079, 3.802, 17.293], [6.473, 6.886, 17.461], [1.281, 0.992, 14.178], [0.845, 2.083, 16.689], [7.677, 4.506, 22.282], [8.576, 8.98, 13.004], [3.017, 2.936, 12.751], [9.143, 0.757, 13.875], [4.514, 2.551, 18.474], [9.397, 10.414, 20.865], [3.003, 6.829, 15.944], [6.405, 3.859, 17.331], [7.896, 3.604, 19.806], [5.186, 9.286, 21.3], [2.254, 6.792, 19.925], [4.432, 9.936, 17.529], [6.737, 10.087, 13.518], [8.599, 1.313, 16.28], [1.265, 5.095, 17.817], [3.565, 8.354, 18.146], [7.79, 5.267, 16.396]]}, "structure_after_r2SCAN": {"cell_angstrom": [10.5, 10.5, 31.0], "elements": "O O Si Si Si O O O Si O O Si O O Si O Si O Si Si O O O O O Si O Si O O O O Si O Si Si O O Si O O O O Si O O O O O O Si O O Si O O O O O O Si O Si O Si Si O O O Si Si O O O O O O O Hf O O Hf O Hf O Hf Hf O Hf O Hf Hf O O Hf O O O Hf O O O O O O Hf O O Hf O O Hf O O Hf O Hf O Hf O Hf Hf Hf O Hf O Hf O O O Hf O O O O O O O O O Hf O O Hf Nb Tm O Nb O O Nb Tm Tm Tm Nb O O O Nb O O O O O Tm O O O O O O O O O Nb O O O O Tm", "tags": "111000111001100110111010000111100000001000100111101011110011111010111000221111211121221112211211222122211221112111112111122122111212121122111112111111111111111111111111111111111111", "positions_angstrom": [[6.74, 8.573, 9.498], [1.049, 0.365, 10.347], [2.031, 7.876, 10.048], [5.177, 0.056, 6.85], [10.236, 8.836, 7.236], [8.065, 0.122, 8.549], [3.142, 7.16, 10.956], [5.232, 8.352, 12.035], [9.107, 4.239, 13.368], [1.141, 4.42, 7.629], [4.697, 5.555, 5.669], [0.331, 6.528, 14.277], [8.782, 4.756, 11.844], [2.021, 5.082, 5.265], [1.091, 3.98, 6.063], [0.841, 8.374, 11.009], [5.16, 2.837, 16.838], [6.965, 6.523, 6.813], [10.501, 9.568, 10.331], [4.971, 4.853, 9.516], [1.334, 6.716, 9.168], [5.476, 10.496, 8.413], [8.15, 6.526, 9.272], [4.266, 1.364, 6.451], [8.49, 2.088, 6.82], [3.159, 6.142, 5.795], [2.283, 10.496, 5.479], [6.696, 10.165, 9.404], [10.326, 7.86, 13.601], [3.586, 1.154, 10.165], [5.592, 6.39, 10.27], [9.384, 10.019, 6.44], [2.674, 8.983, 5.993], [4.204, 9.258, 6.57], [2.622, 1.268, 6.463], [8.585, 3.684, 6.476], [8.774, 4.814, 7.657], [2.877, 6.382, 7.382], [2.478, 0.325, 9.465], [6.706, 0.15, 6.244], [2.934, 7.616, 5.111], [1.292, 8.655, 6.824], [2.683, 9.183, 9.316], [8.154, 0.487, 6.971], [1.854, 2.555, 5.884], [9.364, 10.002, 11.354], [3.314, 4.907, 9.442], [9.751, 1.645, 18.565], [5.479, 3.755, 10.485], [9.471, 7.399, 7.043], [5.552, 9.907, 12.362], [7.084, 4.106, 5.886], [7.713, 7.493, 11.748], [10.034, 3.904, 11.156], [9.64, 2.482, 10.611], [9.102, 8.773, 18.625], [10.009, 3.853, 5.63], [5.543, 4.683, 8.033], [1.455, 5.684, 13.593], [9.448, 5.486, 14.386], [7.165, 7.252, 10.298], [5.994, 1.396, 16.512], [4.598, 6.946, 11.63], [2.164, 1.002, 8.023], [6.902, 8.222, 16.374], [2.068, 5.464, 8.446], [0.84, 4.614, 10.634], [6.261, 0.148, 10.952], [4.222, 0.184, 12.726], [8.352, 6.4, 7.675], [6.032, 5.204, 6.559], [10.206, 9.215, 8.816], [9.806, 3.17, 23.935], [2.3, 10.03, 23.316], [4.483, 0.153, 18.88], [6.693, 9.51, 17.302], [5.637, 2.088, 13.641], [7.295, 1.131, 19.414], [3.742, 8.43, 23.764], [0.518, 8.426, 21.553], [2.654, 3.156, 19.75], [9.079, 5.031, 20.34], [10.384, 8.514, 25.579], [6.222, 3.545, 22.479], [2.33, 1.435, 25.241], [3.511, 1.394, 23.578], [7.232, 1.432, 14.474], [5.486, 5.525, 22.7], [0.409, 3.202, 17.82], [4.56, 3.212, 23.73], [9.117, 1.251, 23.73], [7.829, 2.184, 17.74], [9.158, 6.362, 17.46], [7.241, 4.586, 24.475], [6.34, 10.228, 22.563], [8.294, 8.17, 15.569], [10.196, 6.864, 23.694], [7.643, 7.577, 25.506], [6.368, 6.45, 24.554], [0.038, 9.604, 16.021], [10.311, 10.005, 23.439], [1.935, 3.386, 23.441], [2.411, 8.482, 25.394], [7.602, 1.677, 22.384], [5.476, 8.252, 15.527], [1.057, 6.756, 25.154], [2.154, 6.646, 23.456], [5.177, 3.613, 20.788], [6.388, 7.203, 21.518], [2.842, 4.949, 21.597], [2.323, 4.861, 25.464], [4.195, 1.798, 20.102], [4.0, 3.1, 15.808], [5.978, 5.415, 14.92], [1.08, -0.098, 21.593], [2.428, 9.897, 20.233], [9.15, 5.074, 23.696], [1.128, 7.998, 17.971], [1.411, 3.342, 21.408], [3.693, 0.063, 15.892], [4.008, 4.942, 19.63], [3.454, 5.007, 23.755], [0.942, 3.218, 25.135], [7.956, 6.804, 20.319], [8.813, 8.373, 24.101], [10.326, 1.253, 25.423], [3.872, 8.574, 19.929], [10.623, 5.006, 21.985], [10.38, 6.673, 20.074], [7.81, 10.167, 24.099], [8.886, 1.71, 20.36], [10.347, 5.044, 25.476], [2.598, 1.582, 21.706], [5.827, 8.222, 23.317], [7.844, 6.72, 23.1], [3.327, 7.922, 21.829], [4.372, 6.597, 24.816], [4.738, -0.146, 24.002], [5.123, 6.534, 20.129], [8.004, 8.885, 21.829], [1.526, 6.647, 21.38], [5.132, 1.271, 21.9], [10.616, 3.677, 19.865], [1.118, 10.103, 25.029], [4.955, 6.354, 16.013], [3.408, 1.629, 14.319], [10.471, 1.759, 21.944], [10.452, 0.769, 15.353], [0.659, 6.828, 15.863], [10.44, 3.393, 12.872], [2.236, 6.587, 17.322], [2.482, 4.804, 12.075], [4.761, 2.128, 11.568], [0.032, 1.286, 12.143], [9.938, 7.952, 17.076], [4.111, 5.574, 17.655], [4.395, 5.732, 12.579], [8.082, 3.349, 14.222], [9.333, 8.358, 20.422], [9.248, 3.692, 16.999], [6.629, 6.764, 17.093], [1.232, 0.886, 13.955], [0.995, 1.944, 16.405], [8.073, 4.336, 21.956], [8.619, 8.854, 13.099], [3.04, 2.853, 12.572], [9.125, 0.678, 13.734], [4.722, 2.864, 18.415], [9.78, 10.311, 20.567], [3.144, 6.779, 15.645], [6.574, 3.709, 16.928], [8.107, 3.549, 19.432], [5.59, 9.086, 20.939], [2.615, 6.618, 19.576], [4.765, 9.899, 17.147], [6.734, 10.059, 13.493], [8.598, 1.243, 16.093], [1.474, 4.948, 17.616], [3.922, 8.301, 17.847], [7.946, 5.156, 16.081]]}, "notes_on_the_results": {"known_limit": "Where our DFT code holds a lanthanide's 4f shell in the core, it uses pslibrary's PAW files with an added f projector. That projector was set by agreement with VASP, so a repeat in VASP isn't wholly independent. "}, "run_times": ["melt and quench of 2 cells with the learned potential PET-MAD, 64 runs (180 atoms): 2,581 to 5,042 s each on 4 vCPUs (AMD EPYC, Intel Xeon).", "r²SCAN relaxation in our DFT code, 128 runs (180 atoms): 157 to 736 s each on 16 vCPUs (AMD EPYC, Intel Xeon).", "HSE06 single point in our DFT code, 4 runs (180 atoms): 952 to 1,019 s each on 16 vCPUs (AMD EPYC)."]}